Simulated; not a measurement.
{"formula": "RbCeSe4", "space_group": "P4/nbm", "property": "electric field gradients and quadrupole couplings", "method": {"name": "r²SCAN+rVV10", "program": "dft", "known_error": "In our tests on 74 crystals, none a known magnet or with a U, 83 quadrupole couplings lay typically 10% from the measured ones, but small ones can be far off, and in four salts with nearly degenerate d orbitals Fe's Mössbauer splittings were mostly 1.6 to 3 times too large."}, "notes": ["The gradients are for atoms at rest. Vzz is the tensor's principal value of largest size. A coupling is the size of eQVzz/h, for the isotope's tabulated quadrupole moment Q (Stone, IAEA, INDC(NDS)-0833, 2021).", "Spin–orbit coupling is left out, which can move the gradients at and beside Ce. In our tests it moved some heavy elements' by next to nothing, and Bi's in Bi₂Se₃ by over half.", "The gradients are those of the magnetic state, whose order, uneven filling of the orbitals or slight distortion can give a site a gradient or an asymmetry that the structure's symmetry forbids. Where it makes a site's atoms differ, the largest is given. An NQR line leaves out the hyperfine field of that order, which would split it.", "The remaining notes are on the crystal's structure and ground state.", "r²SCAN leaves the 4f electron of trivalent Ce at the Fermi level, which can make an insulator a metal. A partly filled 4f shell has several states in r²SCAN, and a calculation can end in one that is up to 0.1 eV per atom above the lowest.", "Beside the open 4f shell of trivalent Ce, Eu or Yb, the gap in r²SCAN+rVV10 usually opens at the 4f levels, and was 4 to 8 times too narrow in our tests on five oxides.", "r²SCAN+rVV10 can choose the wrong magnetic order, or give one to a crystal that really has none."], "caution": "The crystal's structure or ground state is in some doubt; see the notes after the results.", "structure": {"origin_choice": 2, "cell": {"a": 6.397, "c": 8.573}, "sites": [["Rb", "2a", 0.25, 0.25, 0], ["Ce", "2b", 0.25, 0.25, 0.5], ["Se", "8m", 0.1174, 0.8826, 0.2924]], "relaxed_in": "r²SCAN+rVV10", "starting_structure": "a calculated one from the Alexandria database"}, "values": {"sites": {"Rb": {"Vzz_1e21_V_per_m2": -2.96, "asymmetry": 0.0, "Vzz_axis": "along c", "isotope": "87Rb", "quadrupole_coupling_size_MHz": 9.56, "highest_NQR_line_MHz": 4.78}, "Ce": {"Vzz_1e21_V_per_m2": null}, "Se": {"Vzz_1e21_V_per_m2": 54.2, "asymmetry": 0.07}}}, "ground_state": {"method": "r²SCAN+rVV10", "program": "dft", "energy_above_hull_meV_per_atom": 23, "magnetic_order": "ferromagnetic", "kind_of_order_is_decided_in_this_method": false}, "notes_on_the_results": {"notes": ["In 10²¹ V/m², Vzz comes out as +2.35 (asymmetry 0.00) at Ce. That isn't given as a value, since the f shell may be partly filled, and this calculation can't be relied on for which of its orbitals are filled.", "The remaining notes are on the crystal's structure and ground state.", "The magnetic order is undecided, since the lowest states are too close to rank with confidence."]}, "run_times": {"this_property": ["r²SCAN+rVV10 single point with electric field gradients, 2 runs (12 atoms, 96 k-points, spin-polarised): 2.7 to 3.1 min each on 4 vCPUs (Intel Xeon)."]}}